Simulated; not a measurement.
{"material": "amorphous Sn₁₅Se₈₅", "nominal_atomic_percent": {"Se": 85.0, "Sn": 15.0}, "how_its_cells_were_made": "A learned potential (a NEP) cooled 6 melts of about 100 atoms (starting temperature 1200 K) at 0.7 K/ps, under 0.3 GPa, and another, PET-MAD, annealed them. VASP, in r²SCAN+rVV10 without spin, then relaxed each glass's atoms and volume at 0 K. The melts were cooled under a load, which was chosen to bring six trial glasses near their measured densities. So fast a quench leaves more disorder than a real glass has, and the composition may really crystallise or unmix.", "cells": 6, "density": {"method": "The volume that VASP's r²SCAN+rVV10 gave after the learned potential's quench.", "known_error": "It was about 4% under the measured density in 32 chalcogenide glasses and films.", "g_per_cm3": 4.49}, "thermal_conductivity": {"method": "Calculated by the harmonic theory of Allen and Feldman, in r²SCAN+rVV10 without spin, by our plane-wave PAW DFT code. That relaxed each cell's atoms again at its volume, to 0.003 eV/Å, and found its force constants by perturbation theory, at 300 eV and Γ. They were interpolated to 4×4×4 wavevectors, with the long-ranged forces of the Born charges. Those forces are left out in cells 2 and 5, where the filled and empty levels at that k-point, which may be a defect's, lie within 0.5 eV, and the levels there are smeared by 0.05 eV. A mode's diffusivity sums its couplings to the others by the heat flux, and we gave that sum's delta function a Gaussian's standard deviation of 0.33 meV, which is four spacings of the lower half of the modes. The modes have Bose–Einstein statistics, and the structure is frozen at every temperature. Anharmonicity, the long free paths of sound waves, any electrons' heat and a film's interfaces are left out.", "known_error": "It usually reads low, and it failed its check on changes. For about 35 chalcogenide glasses and films at room temperature, it gave a median of about 0.75 of the measured value, and 0.6 to 1.15 for eight in ten. Most bulk selenides read about 0.7, as did Ge₂Sb₂Te₅, the best-measured film, while one laboratory's films and two Te-rich glasses mostly read high. It followed the changes among bulk Ge–Ga–Se glasses, but among like tellurides it did worse than assuming none. Other temperatures are unchecked, and many such glasses soften or crystallise below 600 K.", "numerical_tests": "In tests on about ten chalcogenide cells, another k-point moved the value at 300 K by up to 4%, and the recommended 500 eV by about 1% at most. Leaving out the Born charges' forces lowered it by 2 to 6%. VASP's force constants, with our own sum, gave 7% more in one cell. Twice the atoms moved GeSe₂'s by −1 ± 3%.", "cautions": ["Some of these results are doubtful; see the notes after them."], "at_300_k_w_per_m_k": 0.128, "its_standard_error_over_the_cells": 0.003, "by_cell_at_300_k_w_per_m_k": {"1": 0.137, "2": 0.125, "3": 0.117, "4": 0.133, "5": 0.13, "6": 0.126}, "thermal_diffusivity_at_300_k_mm2_per_s": 0.101, "by_temperature_w_per_m_k": {"100 K": 0.119, "150 K": 0.124, "200 K": 0.126, "250 K": 0.127, "300 K": 0.128, "400 K": 0.129, "500 K": 0.129, "600 K": 0.129}, "notes_on_the_results": {"cautions": ["In cell 1, some interpolated modes away from Γ are imaginary, and are left out."]}}, "minimum_thermal_conductivity": {"method": "Cahill and Pohl's formula, for comparison, with the speeds of sound from Voigt's averages of VASP's r²SCAN+rVV10 elastic constants. For those a learned potential proposed how the ions follow a strain.", "known_error": "It reads high. For about 35 chalcogenides, the value at 300 K was a median 1.3 times the measured one, and 1.1 to 2.1 for eight in ten. Such cells' Young's moduli average about 14% under the measured ones, so the speeds are probably a little low.", "longitudinal_and_transverse_speeds_km_per_s": [2.0, 1.06], "at_300_k_w_per_m_k": 0.23, "at_high_temperature_w_per_m_k": 0.23}, "thermodynamics": {"method": "Our harmonic sums over the same r²SCAN+rVV10 modes of our DFT code, at constant volume.", "known_error": "They weren't checked against measurements. They leave out anharmonicity, expansion, the glass transition and the configurational entropy.", "heat_capacity_j_per_g_k": {"100 K": 0.215, "150 K": 0.25, "200 K": 0.267, "250 K": 0.276, "300 K": 0.281, "400 K": 0.286, "500 K": 0.289, "600 K": 0.29}, "vibrational_entropy_at_300_k_j_per_k_and_mole_of_atoms": 44.5, "zero_point_energy_mev_per_atom": 24.0}, "vibrations": {"method": "Our sums over the same harmonic r²SCAN+rVV10 modes and Allen–Feldman diffusivities of our DFT code, with the cells pooled. A participation ratio is 1 where all atoms share a mode's energy equally.", "known_error": "They weren't checked against measurements. In four cells of various glasses, VASP's wavenumbers agreed within about 5 cm⁻¹ (root mean square). So small a cell describes the lowest band poorly, and overstates a localised mode's participation ratio.", "columns": ["per cent of the modes", "their mean diffusivity in mm²/s", "per cent of the conductivity at 300 K", "their mean participation ratio at Γ", "per cent of the infrared intensity at Γ, by the Born charges of cells 1, 3, 4 and 6"], "by_wavenumber_per_cm": {"0 to 20": [3.9, 0.39, 15.5, 0.43, 0.2], "20 to 40": [11.2, 0.237, 27.3, 0.5, 0.9], "40 to 60": [13.1, 0.172, 23.1, 0.48, 2.9], "60 to 80": [11.6, 0.118, 14.0, 0.43, 3.9], "80 to 100": [10.3, 0.088, 9.3, 0.37, 5.6], "100 to 120": [7.9, 0.05, 4.0, 0.27, 3.4], "120 to 140": [3.4, 0.015, 0.5, 0.1, 1.7], "140 to 160": [0.7, 0.007, 0.0, 0.06, 0.3], "160 to 180": [3.8, 0.01, 0.4, 0.09, 2.7], "180 to 200": [2.8, 0.009, 0.2, 0.08, 4.8], "200 to 220": [5.9, 0.02, 1.1, 0.13, 28.0], "220 to 240": [9.3, 0.031, 2.7, 0.21, 31.3], "240 to 260": [8.2, 0.019, 1.4, 0.15, 11.1], "260 to 280": [6.8, 0.007, 0.4, 0.07, 3.0], "280 to 300": [0.8, 0.001, 0.0, 0.03, 0.3]}}, "dielectric_response": {"method": "Perturbation theory in r²SCAN+rVV10 by our DFT code, on one shifted k-point, with the ions' part from the harmonic modes at Γ. One soft mode can dominate that part in a cell, so these are medians over cells 1, 3, 4 and 6.", "known_error": "These weren't checked against measurements, and defect levels in a quenched cell's gap can inflate them. In 99 chalcogenide cells the electronic constant was a median 6% above that of a method in VASP, and the static one 9%.", "electronic_dielectric_constant": 7.29, "static_dielectric_constant": 9.76, "mean_born_charges_e": {"Se": -0.5, "Sn": 2.82}}, "run_times": ["r²SCAN+rVV10 relaxation, perturbation theory with a field and Allen–Feldman sums in our DFT code, 4 runs (100 atoms): 1,034 to 1,208 s each on 16 vCPUs (AMD EPYC).", "r²SCAN+rVV10 relaxation, perturbation theory and Allen–Feldman sums in our DFT code, 2 runs (100 atoms): 957 to 1,110 s each on 16 vCPUs (AMD EPYC)."]}